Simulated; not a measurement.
{"formula": "Cs4Sb2O5", "space_group": "Cm", "property": "Mössbauer parameters", "of": {"nucleus": "121Sb"}, "method": {"name": "r²SCAN+rVV10", "program": "dft", "known_error": "In our tests its isomer shifts missed 16 measured ones by 0.5 mm/s on average, and its quadrupole couplings missed 83 measured ones of various elements, three of them Sb's, by 10% in the median."}, "notes": ["The parameters are for atoms at rest. Velocities are for the γ ray of 37.13 keV. The coupling is eQVzz, for the ground level's tabulated quadrupole moment Q of −543 mb (Stone, IAEA, INDC(NDS)-0833, 2021). A site's number counts its element's sites in the structure's order.", "The isomer shift is against InSb, from the density at the nucleus by a straight line that is fitted to the measured shifts of 16 sites. In our tests that line put InSb itself at +0.47 mm/s, and not at zero. How well it ranks similar crystals hasn't been tested.", "Spin–orbit coupling is left out, which can move the gradients at and beside Sb. In our tests it moved some heavy elements' by next to nothing, and Bi's in Bi₂Se₃ by over half.", "Where the asymmetry is near 1, the signs and Vzz's axis say little.", "The remaining notes are on the crystal's structure and ground state.", "A real form can lie above another if it is made at high pressure or temperature. DFT can also misrank two forms, as r²SCAN puts rutile above anatase, and hcp Co above bcc.", "The gap in r²SCAN+rVV10 is typically 20 to 30% too narrow, by our tests."], "caution": "The crystal's structure or ground state is in some doubt; see the notes after the results.", "structure": {"cell": {"a": 10.508, "b": 6.895, "c": 8.115, "beta": 99.52}, "sites": [["Cs", "2a", 0, 0, 0], ["Cs", "2a", 0.0089, 0, 0.5127], ["Cs", "2a", 0.3316, 0, 0.3497], ["Cs", "2a", 0.6623, 0, 0.6506], ["Sb", "2a", 0.3585, 0, 0.8399], ["Sb", "2a", 0.6562, 0, 0.1825], ["O", "2a", 0.5419, 0, 0.9602], ["O", "4b", 0.0861, 0.2854, 0.287], ["O", "4b", 0.378, 0.2131, 0.6957]], "relaxed_in": "r²SCAN+rVV10", "starting_structure": "a calculated one from the Materials Project"}, "values": {"sites": {"Sb1": {"isomer_shift_mm_per_s": 0.62, "quadrupole_coupling_mm_per_s": 14.29, "Vzz_1e21_V_per_m2": -32.6, "asymmetry": 0.82, "Vzz_axis": "at 54° to its shortest bond (to O)"}, "Sb2": {"isomer_shift_mm_per_s": 0.64, "quadrupole_coupling_mm_per_s": 14.24, "Vzz_1e21_V_per_m2": -32.5, "asymmetry": 0.84, "Vzz_axis": "at 56° to its shortest bond (to O)"}}, "mean_isomer_shift_mm_per_s": 0.63}, "ground_state": {"method": "r²SCAN+rVV10", "program": "dft", "energy_above_hull_meV_per_atom": 11, "magnetic_order": "none"}, "notes_on_the_results": {"notes": ["By Löwdin's projections, Sb1's valence shell holds 1.45 s and 2.15 p electrons, of which the p orbital along the axis of Vzz holds 0.95 electrons, and the two across it 0.60 each on average; Sb2's valence shell holds 1.44 s and 2.13 p electrons, of which the p orbital along the axis of Vzz holds 0.96 electrons, and the two across it 0.59 each on average. These counts move charge from anions to cations, so they compare only between sites with like neighbours, and to about 0.03 electron. In our tests such counts followed large changes of a gradient, but not always those of about 10%. In a few test crystals an s electron was worth about −19 mm/s of shift, and a p electron +1.", "The remaining notes are on the crystal's structure and ground state.", "The crystal lies 11 meV per atom above another structure of this formula, one built by analogy with a form of Rb₄Sb₂O₅, in space group Pnma."]}, "run_times": {"this_property": ["r²SCAN+rVV10 single point with electric field gradients (11 atoms, 144 k-points): 16 s on 16 vCPUs (AMD EPYC).", "r²SCAN+rVV10 single point (11 atoms, 144 k-points): 15 s on 16 vCPUs (AMD EPYC).", "Together these used 8.3 vCPU-minutes."]}}